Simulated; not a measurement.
{"formula": "Ta2NiP", "space_group": "Amm2", "property": "optical response and colour of a metal", "method": {"name": "r²SCAN", "program": "dft", "known_error": "In our tests on 21 metals, its reflectance near 633 nm missed the measured one by 4 percentage points in the median, but by 19 to 28 in copper, TiN and AuAl₂, and in an earlier test by 38 in VN."}, "notes": ["The spectrum is that of independent particles, without local fields or spin–orbit coupling. The free electrons' damping isn't calculated, but taken as 0.1 eV. The transitions between bands are smeared by 0.1 eV, and their lifetimes, which would smooth peaks and dips, are left out.", "A reflectance is a flat surface's at normal incidence, and the colour is that of its mirror reflection in daylight. They and ε are means over polarisations. The film is free-standing and has that mean ε, and the sunlight is AM1.5G. The sphere is far smaller than the wavelength, and a value for a range is a mean over photon energy.", "The lowest plasmon is taken as the first energy at which ε₁ rises through zero with an ε₂ under 2, or under 5 if that zero is sharp. The strongest peak of energy loss can lie far higher. Over 8 eV ε₁ often grazes zero, so the plasmon can be many eV wide, and another zero could have counted. Its energy hasn't been tested against measurement."], "caution": "The crystal's structure or ground state is in some doubt; see the notes after the results.", "values": {"unscreened_plasma_energy_of_free_electrons_eV": 3.66, "least_unscreened_plasma_energy_over_polarisations_eV": 3.2, "polarisation_of_plasmon_and_onset": "along a", "lowest_plasmon_eV": 21.46, "interband_onset_eV": null, "reflectance_percent": {"450 nm": 49, "550 nm": 55, "633 nm": 54, "650 nm": 54}, "permittivity_at_633_nm": {"ε1": 7.8, "ε2": 26}, "interband_ε2": {"0.5 eV": 45, "0.75 eV": 35, "1 eV": 25, "1.25 eV": 25, "1.5 eV": 28, "2 eV": 26, "3 eV": 16, "5 eV": 12}, "colour_CIELAB": {"L*": 78, "a*": -1, "b*": 5, "C*": 5}, "sunlight_absorbed_by_an_opaque_piece_percent": 45, "daylight_through_a_10_nm_film_percent": 19, "width_of_hyperbolic_range_eV": 0.0, "absorption_of_a_small_sphere_in_water_um2_per_um3": {"400 to 700 nm": 12, "700 to 1350 nm": 4.2}, "mean_interband_ε2_from_800_to_2500_nm": 30}, "structure": {"cell": {"a": 3.501, "b": 3.451, "c": 9.434}, "sites": [["Ta", "2a", 0, 0, 0], ["Ta", "2b", 0.5, 0, 0.3115], ["Ni", "2a", 0, 0, 0.7247], ["P", "2b", 0.5, 0, 0.588]], "relaxed_in": "r²SCAN", "starting_structure": "a calculated one from the Alexandria database"}, "ground_state": {"method": "r²SCAN", "program": "dft", "energy_above_hull_meV_per_atom": 30, "magnetic_order": "none"}, "notes_on_the_results": {"notes": ["The free electrons' plasma energy is 3.66 eV (4.2 along a, 3.2 along b and 3.5 along c). The plasmon is given for light polarised along a, where the crystal conducts best. That polarisation's ε₁ first rises through zero at 1.12 eV, but with an ε₂ of 23 that is too damped to count as a plasmon. The lowest zero that is sharp, or has little loss, is the plasmon at 21.46 eV.", "For light polarised along a, the ε₂ of the transitions between bands is already over 1 at 0.3 eV, the lowest energy that is looked at, so no onset is given. A clear window, in which it stays under 1 just above the plasmon, is looked for only where the plasmon lies under 5 eV.", "The absorption of a small sphere of it in water has no strong, clear peak between 0.5 and 5 eV, but rises to 40 μm² per μm³ by 5 eV. The sphere's plasmon needs ε₁ near −3.5 and a small ε₂.", "From 4.33 eV to 6.64 eV, ε₁ is negative for one polarisation and positive for another, and that is the widest of several such stretches. But to count as hyperbolic it has to be larger in size than ε₂ in both, and no such range is 0.05 eV wide. Within that stretch it comes nearest at 4.92 eV, where ε is 2.9 + 16i along a, −1.8 + 12i along b and 1.2 + 11i along c.", "The remaining notes are on the crystal's structure and ground state.", "The crystal lies 30 meV per atom above another structure of this formula, one from Alexandria in space group P2_1/m."]}, "run_times": {"this_property": ["r²SCAN single point with independent-particle optics (4 atoms, 972 k-points, 59 bands, k·p interpolation between the k-points): 43 s on 4 vCPUs (AMD EPYC)."]}}